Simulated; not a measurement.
{"formula": "CaAl2Te4", "space_group": "P4/nbm", "property": "point defect", "of": {"defect": "Te vacancy"}, "method": {"name": "DD-RSH-CAM supercell at one k-point, with the atoms held where r²SCAN+rVV10 left them after a search in PBEsol, and corrected for its size", "program": "VASP 6.6.1, with our DFT code for the band gap and the permittivities, and pydefect 0.10.1 for the correction", "known_error": "Seven anion vacancies' levels were 0.2 eV from measured ones on average."}, "notes": ["Charges from +2 to −2 were calculated, in a supercell of 56 atoms whose images lie 13.2 Å apart. There, at one mean-value k-point, away from Γ, VASP relaxed 14 defect structures with PBEsol, and then, with r²SCAN+rVV10, the best at each charge that the defect held. A relaxation stops, often at its first step in the second functional, once it is predicted to gain under 4 meV more in the first or 8 meV in the second, and that gain is counted. One that runs out of steps may have up to 50 meV left. The size correction (after Kumagai and Oba) uses a static permittivity of 12.2 to 12.9 by axis.", "Only the nearest neighbours are listed, so longer bonds may be left out.", "The remaining notes are on the crystal's structure and ground state.", "The gap in r²SCAN+rVV10 is typically 20 to 30% too narrow, by our tests.", "With spin–orbit coupling a gap in r²SCAN+rVV10 is usually too narrow, so it needn't be nearer the real one than the gap without."], "values": {"host_band_gap_eV": 2.19, "stable_charges": [2, 0], "transition_levels": [{"charges": "+2/0", "above_valence_band_eV": 0.96, "below_conduction_band_eV": 1.24}]}, "structure": {"origin_choice": 2, "cell": {"a": 8.08, "c": 6.703}, "sites": [["Ca", "2a", 0.25, 0.25, 0], ["Al", "2c", 0.75, 0.25, 0], ["Al", "2d", 0.75, 0.25, 0.5], ["Te", "8m", 0.0725, 0.9275, 0.2474]], "relaxed_in": "r²SCAN+rVV10", "starting_structure": "a calculated one, made by putting other elements into a structure from the Materials Project or the Crystallography Open Database and relaxing it with the learned potential PET-OMat"}, "ground_state": {"method": "r²SCAN+rVV10", "program": "our DFT code", "energy_above_hull_meV_per_atom": 7, "magnetic_order": "none"}, "notes_on_the_results": {"notes": ["VASP then ran DD-RSH-CAM on five of the defect's structures and on the perfect cell, with the atoms held. Those are the states that were stable in r²SCAN or might become so, and the hybrid hasn't tested any other charge. The valence-band top is the perfect cell's highest level, moved by r²SCAN's step from its k-point to the true top, and the gap of 2.2 eV is DD-RSH-CAM's by our DFT code. These values leave out spin–orbit coupling, which narrows the ground state's gap by 0.12 eV. DD-RSH-CAM's share of exact exchange falls from 100% at short range to 14% at long range, which is the inverse of the crystal's electronic permittivity, and is half way between at 0.4 Å.", "As the Fermi level rises through the gap, the defect's charge goes from +2 to 0. (+2/0) lies 0.96 eV above the valence-band top and 1.24 eV below the conduction-band bottom. It takes more than one electron at once (negative U), and there the charge +1 lies 0.25 eV higher. No negative state was found to be stable in the gap (though the crossing (0/−1) lies only 0.05 eV inside the conduction band).", "Counting from the valence-band top, the study from r²SCAN+rVV10's energies, in HSE06's gap of 2.0 eV, has (+2/0) at 0.74 eV. That puts (+2/0) 1.23 eV below HSE06's conduction-band bottom.", "At a charge of +2, one Al atom nearby moves 1.3 Å away from the site, and then has 4 Te at 2.56 to 2.82 Å and 1 Al at 3.02 Å, while one other Al atom moves 0.9 Å away from the site. At a charge of 0, its 2 nearest Al (at first 2.63 Å away) move about 0.3 Å inwards."]}, "run_times": {"this_property": ["Our DFT code, r²SCAN DFPT permittivity and Born charges with their ground state (14 atoms, 36 k-points, further k-points of its own for the field's response): 37 s on 16 vCPUs (AMD EPYC).", "Our DFT code, RPA@r²SCAN dielectric matrix at one q-point with its ground state (14 atoms, 2 k-points, 1,826 empty bands, 150 eV screening cutoff): 91 s on 16 vCPUs (Intel Xeon).", "Our DFT code, DD-RSH-CAM single point (14 atoms, 36 k-points): 90 s on 16 vCPUs (Intel Xeon).", "Our DFT code, DD-RSH-CAM's screened stand-in single point with band energies (14 atoms, 36 k-points, bands at 1 k-point): 1.8 min on 16 vCPUs (Intel Xeon).", "Our DFT code, r²SCAN single point, 2 runs (14 atoms): 10 s (24 k-points) and 15 s (96 k-points) on 4 vCPUs (AMD EPYC).", "Our DFT code, r²SCAN single point with band energies (14 atoms, 24 k-points, bands at 53 k-points): 12 s on 16 vCPUs (AMD EPYC).", "Our DFT code, r²SCAN single point with band energies (14 atoms, 24 k-points, bands at 28 k-points): 20 s on 4 vCPUs (AMD EPYC).", "Our DFT code, HSE06 single point with band energies (14 atoms, 36 k-points, bands at 1 k-point): 53 s on 16 vCPUs (AMD EPYC).", "Our DFT code, r²SCAN single point with band energies (14 atoms, 54 k-points, bands at 4 k-points): 14 s on 4 vCPUs (Intel Xeon).", "Our DFT code, r²SCAN DFPT Γ-point phonons, permittivity and Born charges with their ground state (14 atoms, 36 k-points, further k-points of its own for the field's response): 1.8 min on 16 vCPUs (Intel Xeon).", "pydefect, finite-size charge corrections, 18 runs: 2 to 4 s each on 4 vCPUs, summing to 51 s.", "Its runs, timed or not, include those on the perfect crystal, and the semilocal search for the defect's structures."]}}